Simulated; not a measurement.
{"formula": "Cu3(SeO3)2Cl2", "space_group": "C2/m", "property": "lattice thermal conductivity", "of": {"temperature_K": 300}, "method": {"name": "harmonic phonons by finite displacements in r²SCAN+rVV10", "program": "Our DFT code for the forces and phonopy 4.13 for the interpolation, with our own scripts for the force constants and sums", "known_error": "In our tests of r²SCAN, 11 of 136 crystals with a measured structure had an imaginary mode, and in 7 crystals whose lowest mode was at 20i to 73i cm⁻¹, VASP's lay within 9 cm⁻¹ of it."}, "notes": ["Wavevectors q are in the reciprocal axes of the conventional cell.", "The remaining notes are on the crystal's structure and ground state.", "r²SCAN binds monovalent Cu in oxides too weakly against divalent Cu and the metal, by about 0.1 eV for each Cu atom in our test against measurement. So it makes Cu₂O unstable against CuO and Cu, though the real one is stable. r²SCAN binds monovalent Cu in halides too weakly against divalent Cu and the metal, by 0.3 to 0.5 eV for each Cu atom in our tests against measurement. So it makes the real CuCl, CuBr and CuI unstable, and halides with less Cu too stable.", "Without a U, the gap in r²SCAN+rVV10 of a compound with moments on an open d shell can be several times too narrow.", "r²SCAN+rVV10 can choose the wrong magnetic order, or give one to a crystal that really has none."], "caution": "Some of these results are doubtful; see the notes after them.", "structure": {"cell": {"a": 8.96, "b": 6.164, "c": 7.545, "beta": 110.69}, "sites": [["Cu", "2a", 0, 0, 0], ["Cu", "4i", 0.4154, 0, 0.1645], ["Se", "4i", 0.1601, 0, 0.7353], ["Cl", "4i", 0.2904, 0, 0.3722], ["O", "4i", 0.3539, 0, 0.8675], ["O", "8j", 0.0821, 0.1913, 0.8524]], "relaxed_in": "r²SCAN+rVV10", "starting_structure": "a measured one from the Crystallography Open Database"}, "values": {"conductivity_W_per_m_K": null}, "ground_state": {"method": "r²SCAN+rVV10", "program": "our DFT code", "energy_above_hull_meV_per_atom": 1, "magnetic_order": "antiferromagnetic"}, "notes_on_the_results": {"notes": ["No conductivity was calculated, since the Boltzmann equation needs every phonon to be real.", "There are imaginary modes at 2 of the 6 wavevectors that were calculated. The lowest calculated mode is 40i cm⁻¹ at q = (1, 0, 1/2). It has 65% of its kinetic energy on Cu and 25% on Cl. Cu moves furthest. So the crystal would distort at 0 K, unless zero-point motion prevents it. Heat can make such a structure stable, which harmonic phonons can't show."]}, "run_times": {"this_property": ["Our DFT code, r²SCAN+rVV10 single point, 108 runs (spin-polarised): from 23 s (26 atoms, 64 k-points) to 65 s (52 atoms, 32 k-points) on 16 vCPUs (AMD EPYC), summing to 81 min.", "Our DFT code, PBEsol+U single point, 2 runs (26 atoms, 24 k-points, spin-polarised): 19 to 21 s each on 4 vCPUs (AMD EPYC).", "Our DFT code, PBEsol+U search for the lowest filling of the orbitals (26 atoms, 8 k-points, spin-polarised, light settings): 37 s on 4 vCPUs (AMD EPYC).", "Our DFT code, PBEsol+U relaxation, 3 runs (26 atoms, spin-polarised): from 13 s (24 k-points, 2 steps) to 81 s (24 k-points, 21 steps) on 16 vCPUs (AMD EPYC), summing to 2.0 min.", "Our DFT code, PBEsol+U single point with band energies, 3 runs (26 atoms, 90 k-points, spin-polarised): from 19 s (bands at 10 k-points) to 44 s (bands at 73 k-points) on 16 vCPUs (AMD EPYC), summing to 92 s.", "Our DFT code, PBEsol+U DFPT permittivity and Born charges with their ground state (26 atoms, 60 k-points, further k-points of its own for the field's response, spin-polarised): 3.5 min on 16 vCPUs (AMD EPYC).", "phonopy, phonon spectrum and thermal properties from given force constants (13 atoms): 5 s on 4 vCPUs (AMD EPYC).", "phonopy, phonon density of states from given force constants (13 atoms): 3 s on 4 vCPUs (AMD EPYC).", "Together these used 23 vCPU-hours."]}}